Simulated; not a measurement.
{"series": "Ions by the loss of SiH3 from Al(SiH3)Clₙ, in the gas", "what_changes": "the number of Cl ligands, n", "about": "These values are gathered from the members' own records, and the series may have further members that aren't given here. A pair of members is compared in the methods that have both. The methods disagree on it if two put it in opposite orders, each by more than any stated margin, and it's otherwise too close to tell if one is within that margin. Signs are counted likewise. A percentage is null where the mean size is within the margin. Agreement between methods doesn't show that they're right.", "quantities": [{"quantity": "the threshold at 0 K of dissociative attachment, with the electron on what is lost, in eV", "methods_and_checks": ["A threshold is the least energy that an electron has to bring for the parts at rest, with no barrier or resonance calculated, and a negative one means that the step gives out energy. Single points in PySCF, in a triple-zeta basis with diffuse functions (quadruple zeta for CCSD(T)), on ωB97X-D3(BJ) structures, with a shared spin–orbit shift and, unless the value is vertical, zero-point energy. A member may never have been made. Each ion has the lowest form that any start reached. Other isomers weren't searched for, and may lie lower. Thresholds of attachment aren't checked against measurements."], "members": [{"member": "e⁻ + Al(SiH3) → Al + SiH3⁻", "ωB97M-V": 1.02, "PBE0-D3(BJ)": 1.04, "r²SCAN-D4": 0.94, "B2GP-PLYP-D3(BJ)": 1.14, "CCSD(T)": 1.05}, {"member": "e⁻ + Al(SiH3)Cl → AlCl + SiH3⁻", "ωB97M-V": -0.58, "PBE0-D3(BJ)": -0.15, "r²SCAN-D4": -0.07, "B2GP-PLYP-D3(BJ)": -0.21, "CCSD(T)": -0.39}, {"member": "e⁻ + Al(SiH3)Cl2 → AlCl2 + SiH3⁻", "ωB97M-V": 1.62, "PBE0-D3(BJ)": 1.6, "r²SCAN-D4": 1.51, "B2GP-PLYP-D3(BJ)": 1.73, "CCSD(T)": 1.66}], "agreement": {"margin": 0.05, "all methods": {"on_each_member's_sign": {"agree": 3, "disagree": 0}, "on_each_pair's_order": {"agree": 3, "disagree": 0}}, "PBE0-D3(BJ) against ωB97M-V": {"on_each_member's_sign": {"agree": 3, "disagree": 0}, "on_each_pair's_order": {"agree": 3, "disagree": 0}, "mean_difference": 0.143, "mean_absolute_difference_as_percent_of_the_mean_size": 14.6, "mean_absolute_difference_in_changes_between_members_as_percent_of_their_mean_size": 20.5}, "r²SCAN-D4 against ωB97M-V": {"on_each_member's_sign": {"agree": 3, "disagree": 0}, "on_each_pair's_order": {"agree": 3, "disagree": 0}, "mean_difference": 0.107, "mean_absolute_difference_as_percent_of_the_mean_size": 21.7, "mean_absolute_difference_in_changes_between_members_as_percent_of_their_mean_size": 28.2}, "B2GP-PLYP-D3(BJ) against ωB97M-V": {"on_each_member's_sign": {"agree": 3, "disagree": 0}, "on_each_pair's_order": {"agree": 3, "disagree": 0}, "mean_difference": 0.2, "mean_absolute_difference_as_percent_of_the_mean_size": 18.6, "mean_absolute_difference_in_changes_between_members_as_percent_of_their_mean_size": 11.8}, "CCSD(T) against ωB97M-V": {"on_each_member's_sign": {"agree": 3, "disagree": 0}, "on_each_pair's_order": {"agree": 3, "disagree": 0}, "mean_difference": 0.0867, "mean_absolute_difference_as_percent_of_the_mean_size": 8.1, "mean_absolute_difference_in_changes_between_members_as_percent_of_their_mean_size": 7.3}}}, {"quantity": "the threshold at 0 K of dissociative ionisation, in eV", "methods_and_checks": ["A threshold is the least energy that an electron has to bring for the parts at rest, with no barrier or resonance calculated, and a negative one means that the step gives out energy. Single points in PySCF, in a triple-zeta basis with diffuse functions (quadruple zeta for CCSD(T)), on ωB97X-D3(BJ) structures, with a shared spin–orbit shift and, unless the value is vertical, zero-point energy. A member may never have been made. Each ion has the lowest form that any start reached. Other isomers weren't searched for, and may lie lower. The check that follows covers only the members that are marked as within it. On 16 measured thresholds of dissociative ionisation (of halomethanes, three hydrides and three carbonyls), ωB97M-V is off by a mean of 0.25 eV (2.1%), which passes the limit of 3% that was set beforehand, as do its trends."], "members": [{"member": "e⁻ + Al(SiH3) → Al⁺ + SiH3 + 2 e⁻", "ωB97M-V": 8.13, "PBE0-D3(BJ)": 8.44, "r²SCAN-D4": 8.37, "B2GP-PLYP-D3(BJ)": 8.26, "CCSD(T)": 8.39}, {"member": "e⁻ + Al(SiH3)Cl → AlCl⁺ + SiH3 + 2 e⁻", "ωB97M-V": 10.16, "PBE0-D3(BJ)": 10.29, "r²SCAN-D4": 10.17, "B2GP-PLYP-D3(BJ)": 10.17, "CCSD(T)": 10.23}, {"member": "e⁻ + Al(SiH3)Cl2 → AlCl2⁺ + SiH3 + 2 e⁻", "ωB97M-V": 10.8, "PBE0-D3(BJ)": 10.85, "r²SCAN-D4": 10.74, "B2GP-PLYP-D3(BJ)": 10.79, "CCSD(T)": 10.86}], "agreement": {"margin": 0.05, "all methods": {"on_each_member's_sign": {"agree": 3, "disagree": 0}, "on_each_pair's_order": {"agree": 3, "disagree": 0}}, "PBE0-D3(BJ) against ωB97M-V": {"on_each_member's_sign": {"agree": 3, "disagree": 0}, "on_each_pair's_order": {"agree": 3, "disagree": 0}, "mean_difference": 0.163, "mean_absolute_difference_as_percent_of_the_mean_size": 1.7, "mean_absolute_difference_in_changes_between_members_as_percent_of_their_mean_size": 9.7}, "r²SCAN-D4 against ωB97M-V": {"on_each_member's_sign": {"agree": 3, "disagree": 0}, "on_each_pair's_order": {"agree": 3, "disagree": 0}, "mean_difference": 0.0633, "mean_absolute_difference_as_percent_of_the_mean_size": 1.1, "mean_absolute_difference_in_changes_between_members_as_percent_of_their_mean_size": 11.2}, "B2GP-PLYP-D3(BJ) against ωB97M-V": {"on_each_member's_sign": {"agree": 3, "disagree": 0}, "on_each_pair's_order": {"agree": 3, "disagree": 0}, "mean_difference": 0.0433, "mean_absolute_difference_as_percent_of_the_mean_size": 0.5, "mean_absolute_difference_in_changes_between_members_as_percent_of_their_mean_size": 5.2}, "CCSD(T) against ωB97M-V": {"on_each_member's_sign": {"agree": 3, "disagree": 0}, "on_each_pair's_order": {"agree": 3, "disagree": 0}, "mean_difference": 0.13, "mean_absolute_difference_as_percent_of_the_mean_size": 1.3, "mean_absolute_difference_in_changes_between_members_as_percent_of_their_mean_size": 7.5}}}, {"quantity": "the threshold at 0 K of dissociative attachment, with the electron on what remains, in eV", "methods_and_checks": ["A threshold is the least energy that an electron has to bring for the parts at rest, with no barrier or resonance calculated, and a negative one means that the step gives out energy. Single points in PySCF, in a triple-zeta basis with diffuse functions (quadruple zeta for CCSD(T)), on ωB97X-D3(BJ) structures, with a shared spin–orbit shift and, unless the value is vertical, zero-point energy. A member may never have been made. Each ion has the lowest form that any start reached. Other isomers weren't searched for, and may lie lower. Thresholds of attachment aren't checked against measurements."], "members": [{"member": "e⁻ + Al(SiH3) → Al⁻ + SiH3", "ωB97M-V": 2.15, "PBE0-D3(BJ)": 1.85, "r²SCAN-D4": 1.63, "B2GP-PLYP-D3(BJ)": 2.08, "CCSD(T)": 1.99}, {"member": "e⁻ + Al(SiH3)Cl → AlCl⁻ + SiH3", "ωB97M-V": 0.86, "PBE0-D3(BJ)": 0.89, "r²SCAN-D4": 0.87, "B2GP-PLYP-D3(BJ)": 0.94, "CCSD(T)": 0.84}, {"member": "e⁻ + Al(SiH3)Cl2 → AlCl2⁻ + SiH3", "ωB97M-V": 0.64, "PBE0-D3(BJ)": 0.69, "r²SCAN-D4": 0.69, "B2GP-PLYP-D3(BJ)": 0.73, "CCSD(T)": 0.69}], "agreement": {"margin": 0.05, "all methods": {"on_each_member's_sign": {"agree": 3, "disagree": 0}, "on_each_pair's_order": {"agree": 3, "disagree": 0}}, "PBE0-D3(BJ) against ωB97M-V": {"on_each_member's_sign": {"agree": 3, "disagree": 0}, "on_each_pair's_order": {"agree": 3, "disagree": 0}, "mean_difference": -0.0733, "mean_absolute_difference_as_percent_of_the_mean_size": 10.4, "mean_absolute_difference_in_changes_between_members_as_percent_of_their_mean_size": 23.2}, "r²SCAN-D4 against ωB97M-V": {"on_each_member's_sign": {"agree": 3, "disagree": 0}, "on_each_pair's_order": {"agree": 3, "disagree": 0}, "mean_difference": -0.153, "mean_absolute_difference_as_percent_of_the_mean_size": 15.9, "mean_absolute_difference_in_changes_between_members_as_percent_of_their_mean_size": 37.7}, "B2GP-PLYP-D3(BJ) against ωB97M-V": {"on_each_member's_sign": {"agree": 3, "disagree": 0}, "on_each_pair's_order": {"agree": 3, "disagree": 0}, "mean_difference": 0.0333, "mean_absolute_difference_as_percent_of_the_mean_size": 6.6, "mean_absolute_difference_in_changes_between_members_as_percent_of_their_mean_size": 10.6}, "CCSD(T) against ωB97M-V": {"on_each_member's_sign": {"agree": 3, "disagree": 0}, "on_each_pair's_order": {"agree": 3, "disagree": 0}, "mean_difference": -0.0433, "mean_absolute_difference_as_percent_of_the_mean_size": 6.3, "mean_absolute_difference_in_changes_between_members_as_percent_of_their_mean_size": 13.9}}}]}